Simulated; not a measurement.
{"formula": "HfSi", "space_group": "Pnma", "property": "vacancy", "of": {"defect": "Hf vacancy", "charge": 0}, "method": {"name": "r²SCAN supercell, relaxed in a fixed cell", "program": "dft", "known_error": "In 25 pure metals the vacancy's energy was 0.3 eV from the measured one on average and up to 1.1 eV off; no alloy or metallic compound was checked, and of magnetic compounds only two oxides, whose O vacancies were 0.3 and 0.9 eV too high."}, "notes": ["It is in a supercell of 48 atoms that repeats every 9.4 Å.", "Its cell was run without spin, so no moment was looked for.", "In the compound the chemical potential of Hf is at most its element's, and wherever it is lower, the vacancy costs less by as much.", "The values leave out spin–orbit coupling."], "caution": "The crystal's structure or ground state is in some doubt; see the notes after the results.", "structure": {"cell": {"a": 6.868, "b": 3.772, "c": 5.226}, "sites": [["Hf", "4c", 0.1755, 0.25, 0.1257], ["Si", "4c", 0.043, 0.25, 0.6392]], "relaxed_in": "r²SCAN", "starting_structure": "a measured one from the Crystallography Open Database"}, "values": {"formation_energy_with_its_atom_put_in_its_element_eV": 3.65, "the_same_with_no_atom_moved_eV": 3.87, "element_as": "hcp Hf (space group P6_3/mmc)", "change_of_net_moment_muB": null}, "ground_state": {"method": "r²SCAN", "program": "dft", "energy_above_hull_meV_per_atom": 0, "magnetic_order": "none"}, "notes_on_the_results": {"notes": ["Relaxing moves the nearest atoms: 7 Si by 0.07 Å inwards on average.", "A learned potential (PET-OMat) gave DFT its first guess, and found no other low minimum by pushing the atoms around this vacancy.", "The remaining notes are on the crystal's structure and ground state.", "Learned potentials relaxed some other structures of this formula and put them higher, and DFT didn't calculate them, so one may still be lower."]}, "run_times": {"this_property": ["The learned potential PET-OMat, relaxations of a supercell with a vacancy (47 atoms, 1 defect position): 25 s on 16 vCPUs (AMD EPYC).", "r²SCAN relaxation in a fixed cell, 2 runs (24 k-points): 58 s (48 atoms, 4 steps) and 2.4 min (47 atoms, 5 steps) on 16 vCPUs (AMD EPYC).", "r²SCAN single point, 3 runs: from 44 s (47 atoms, 24 k-points) to 4.8 min (47 atoms, 180 k-points) on 16 vCPUs (AMD EPYC), summing to 7.2 min.", "r²SCAN single point (8 atoms, 144 k-points): 7 s on 4 vCPUs (AMD EPYC).", "Together these used 3.0 vCPU-hours.", "Its runs, timed or not, include those on the perfect crystal, but not any shared ones behind its element's energy."]}}